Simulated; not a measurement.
{"formula": "YScCu", "space_group": "Pnma", "property": "surface energy and work function", "of": {"face": "(1 0 0)", "termination": "Cu, with Sc at 0.72 Å beneath it as cut"}, "method": {"name": "r²SCAN on a slab", "program": "dft", "known_error": "In our r²SCAN tests, work functions were 0.2 eV too low on average and up to 0.7 (37 faces of 16 crystals), and five elements' mean surface energies within 21% of measurement; compounds' are untested."}, "notes": ["The surface stress is rough: in our test on one face of a metal, it went from 0.8 to 1.9 N/m with the mesh and the thickness.", "The cut parts a slightly buckled plane of atoms, and a face that ends in the whole plane can have very different values.", "The cut breaks 15.5 Y–Cu (2.78 to 3.14 Å), 15.5 Y–Sc (3.40 to 3.42 Å), 5.2 Sc–Cu (2.71 Å) and 5.2 Y–Y (3.67 Å) bonds per nm², for the two new faces together.", "The slab is bare and stoichiometric. A learned potential (PET-OMat) chose its cut and starting positions, from which r²SCAN relaxed it. A reconstruction may have been missed, and no other thickness was tried."], "caution": "The crystal's structure or ground state is in some doubt; see the notes after the results.", "structure": {"cell": {"a": 6.907, "b": 4.733, "c": 8.175}, "sites": [["Y", "4c", 0.0285, 0.25, 0.1732], ["Sc", "4c", 0.1347, 0.25, 0.5812], ["Cu", "4c", 0.2602, 0.25, 0.895]], "relaxed_in": "r²SCAN", "starting_structure": "a guess, made by putting other elements into another crystal's structure, and relaxing or resizing it with learned potentials", "slab": {"atoms": 24, "thickness_A": 13.8, "surface_cell": {"a": 4.73, "b": 8.17, "gamma": 90.0}}}, "values": {"surface_energy_J_per_m2": 1.36, "work_function_eV": 3.36, "tensile_surface_stress_averaged_over_directions_N_per_m": 0.8, "outer_atoms_move_out_from_slab_middle_A": {"Cu": -0.36}}, "ground_state": {"method": "r²SCAN", "program": "dft", "energy_above_hull_meV_per_atom": 0, "magnetic_order": "none"}, "notes_on_the_results": {"notes": ["The remaining notes are on the crystal's structure and ground state.", "Learned potentials relaxed some other structures of this formula and put them higher, and DFT didn't calculate them, so one may still be lower."]}, "run_times": {"this_property": ["The learned potential PET-OMat, first guess at the structure, which DFT may not use (12 atoms): 7 s on 4 vCPUs (Intel Xeon).", "The learned potential PET-OMat, screening and relaxations of candidate slabs, 3 runs (at most 112 atoms): from 32 s (1 face) to 3.3 min (13 faces) on 16 vCPUs, summing to 4.4 min.", "r²SCAN relaxation in a fixed cell, 3 runs (24 atoms, cell with vacuum, 5 steps): from 40 s (48 k-points) to 80 s (40 k-points) on 16 vCPUs, summing to 3.2 min.", "r²SCAN single point, 6 runs: from 20 s (12 atoms, 768 k-points) to 67 s (24 atoms, 84 k-points, cell with vacuum) on 16 vCPUs, summing to 3.5 min.", "Together these used 3.0 vCPU-hours.", "These runs were for 3 cuts of its faces together."]}}